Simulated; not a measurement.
{"formula": "Sr2CrSbO6", "space_group": "C2/m", "property": "magnetocrystalline anisotropy and orbital moments", "method": {"name": "r²SCAN with spin–orbit coupling, in the projected form, by second variation", "program": "dft", "known_error": "On insulators with first-row d³ or high-spin d⁵ ions in our tests, it missed the measured anisotropy by up to 0.35 meV per magnetic atom. On eight of those in the DFT code, second variation missed by up to 0.13 meV, which was half of that crystal's measured value, and gave the wrong sign for one with a tiny anisotropy. r²SCAN has no unique form for spins that can tilt. On 60 random magnets with small cells, in the DFT code but with older PAW data and coarser k-meshes, the spin–orbit part in its multicollinear form, which we trust less, differed from the projected form's by a median of 21%, and had the other sign for 6. In the projected form, second variation came within 10% of self-consistent runs for 56 of the 58 of those that had both."}, "notes": ["These values belong to the calculated collinear order, which may well not be the real one, and another order would have others.", "Spin–orbit coupling is added to the collinear state by second variation. In r²SCAN the spin moments within atomic spheres are Cr ±2.40 μB. This calculation leaves out the U, so its moments and gap differ from the ground state's. Without spin–orbit coupling, and on a rough k-mesh, the gap is about 1.7 eV.", "The anisotropy is for 0 K, and includes the dipolar energy. We haven't tested the orbital moments against measurements.", "The remaining notes are on the crystal's structure and ground state.", "In our tests on oxides, the gap in r²SCAN with a U missed measured ones by 0.5 eV on average, and was about as often too wide as too narrow.", "r²SCAN+U can choose the wrong magnetic order, or give one to a crystal that really has none."], "caution": "Some of these results are doubtful; see the notes after them.", "structure": {"cell": {"a": 9.649, "b": 5.564, "c": 5.608, "beta": 125.55}, "sites": [["Sr", "4i", 0.2503, 0, 0.7477], ["Cr", "2a", 0, 0, 0], ["Sb", "2d", 0, 0.5, 0.5], ["O", "4i", 0.2514, 0, 0.1993], ["O", "8j", 0.0275, 0.251, 0.2793]], "relaxed_in": "r²SCAN+U (U = 1 eV on Cr)", "starting_structure": "a calculated one from the Materials Project"}, "values": {"anisotropy_constant_MJ_per_m3": 0.0008, "anisotropy_energy_meV_per_magnetic_atom": 0.0006, "easy_axis": "[1 0.51 0.73]", "hard_axis": "[0.02 0.47 1]", "direction_is_clear_of_the_known_error": false, "orbital_moments_μB": {"spins along [1 0.51 0.73]": {"Cr": -0.029}, "spins along [−0.32 1 −0.78]": {"Cr": -0.029}}}, "ground_state": {"method": "r²SCAN+U", "program": "dft", "energy_above_hull_meV_per_atom": 0, "magnetic_order": "antiferromagnetic"}, "notes_on_the_results": {"notes": ["In the calculated order, spins are opposed in 3/5 of the Cr–Cr pairs at 5.57 Å and in all at 5.61 Å. The real crystal's pattern can be another.", "The easiest direction comes out as [1 0.51 0.73]. Spins along [−0.32 1 −0.78] cost 0.0006 meV per magnetic atom more, and along [0.02 0.47 1], the hardest, 0.0122. The barrier between the first two is K = 0.0008 MJ/m³. K is less than semilocal functionals usually miss by in an insulator, so which direction is easier isn't settled. The order has less symmetry than the crystal, and this is for the domain whose spins are reversed by the shortest step along [112] and kept by that along [1 −1 2].", "In meV per magnetic atom, the energy along [−0.32 1 −0.78] less that along [1 0.51 0.73] is made of −0.0006 from spin–orbit coupling in second variation and +0.0012 from the dipolar fields between the atoms (without a sample's shape). Half the change in each element's spin–orbit energy is Sr +0.0002, Cr −0.0007, Sb +0.0000, O +0.0000. That splits what two elements cause together equally between them, and would add up to the first part if second order were exact.", "Orbital moments are means over a site's atoms, projected on orthogonalised (Löwdin) atomic orbitals, in second variation, and positive where parallel to the atom's spin.", "The dipolar part is summed over the spin density of the run without spin–orbit coupling. It leaves out each atom's field on itself, taking an atom to be all the points that lie nearest to it. With touching spheres as the atoms, it would be +0.0010 meV per magnetic atom, in place of +0.0012.", "In its projected form, r²SCAN sees the spin density only along the direction that is being tested, so a tilt of the spins away from that direction has no exchange field.", "The finest k-mesh has 256 points, with a smearing of 0.05 eV. The directions are compared by their free energies at that smearing. The PAW data and the cutoff, of 594 eV, are the defaults of the DFT code."]}, "run_times": {"this_property": ["r²SCAN single point (20 atoms, 32 k-points, spin-polarised): 34 s on 4 vCPUs (Intel Xeon).", "NumPy and SciPy, dipolar sum over the spin density: 14 s on 4 vCPUs (Intel Xeon).", "r²SCAN single point with force-theorem magnetic anisotropy, continued from the converged state, 2 runs (20 atoms, 32 k-points, spin-polarised): 2.0 min and 6.9 min (256-point k-mesh for the non-self-consistent bands) on 4 vCPUs (Intel Xeon).", "Together these used 39 vCPU-minutes."]}}